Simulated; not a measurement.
{"series": "One layer on GaS, antiparallel, on a common lattice", "what_changes": "the upper layer", "about": "These values are gathered from the members' own records, and the series may have further members that aren't given here. A pair of members is compared in the methods that have both. The methods disagree on it if two put it in opposite orders, each by more than any stated margin, and it's otherwise too close to tell if one is within that margin. Signs are counted likewise. A percentage is null where the mean size is within the margin. Agreement between methods doesn't show that they're right.", "quantities": [{"quantity": "the size of the change in the potential's step between the two hollow stackings, in mV", "methods_and_checks": ["Plane-wave PAW DFT in VASP, for free-standing layers with static nuclei, each in its method's own structure. Any values in HSE06 or the RPA are instead single points on the r²SCAN+rVV10 structures. Each layer's type of structure is assumed, and it may never have been made in that form. r²SCAN+rVV10's steps are 10% off measured ones in bilayers and 20% in thicker stacks, for BN and dichalcogenides. It puts MoS₂'s above those of WS₂, MoSe₂ and WSe₂, where the one study of all four puts it lowest. Barriers, binding energies and gaps weren't checked against measurements, and the one wall's width that was is 51% too large. "], "members": [{"member": "CdI₂-type ZnCl₂", "r²SCAN+rVV10": 11.5, "LDA": 17.7, "HSE06-D3(BJ)": 9.9}, {"member": "GaSe-type AlS", "r²SCAN+rVV10": 21.4, "LDA": 33.0, "HSE06-D3(BJ)": 19.3}, {"member": "GaSe-type Ga₂SSe (Se–Ga–Ga–S from the bottom)", "r²SCAN+rVV10": 2.2, "LDA": 4.3, "HSE06-D3(BJ)": 4.7}, {"member": "GaSe-type Ga₂SSe (S–Ga–Ga–Se from the bottom)", "r²SCAN+rVV10": 0.7, "LDA": 0.3, "HSE06-D3(BJ)": 1.1}, {"member": "H-WTe₂", "r²SCAN+rVV10": 13.3, "LDA": 10.4, "HSE06-D3(BJ)": 14.6}, {"member": "HfS₂", "r²SCAN+rVV10": 20.6, "LDA": 32.9, "HSE06-D3(BJ)": 13.3}, {"member": "MgCl₂", "r²SCAN+rVV10": 17.0, "LDA": 30.6, "HSE06-D3(BJ)": 15.4}, {"member": "PtSSe (Se–Pt–S from the bottom)", "r²SCAN+rVV10": 57.9, "LDA": 87.9, "HSE06-D3(BJ)": 54.2}, {"member": "PtSSe (S–Pt–Se from the bottom)", "r²SCAN+rVV10": 101.3, "LDA": 180.0, "HSE06-D3(BJ)": 88.4}, {"member": "PtS₂", "r²SCAN+rVV10": 90.1, "LDA": 157.4, "HSE06-D3(BJ)": 79.0}, {"member": "SnS₂", "r²SCAN+rVV10": 12.5, "LDA": 17.6, "HSE06-D3(BJ)": 8.7}], "agreement": {"margin": 1.0, "all methods": {"on_each_member's_sign": {"agree": 10, "disagree": 0, "too_close_to_tell": 1}, "on_each_pair's_order": {"agree": 47, "disagree": 4, "too_close_to_tell": 4}}, "LDA against r²SCAN+rVV10": {"on_each_member's_sign": {"agree": 10, "disagree": 0, "too_close_to_tell": 1}, "on_each_pair's_order": {"agree": 51, "disagree": 1, "too_close_to_tell": 3}, "mean_difference": 20.3, "mean_absolute_difference_as_percent_of_the_mean_size": 66.1, "mean_absolute_difference_in_changes_between_members_as_percent_of_their_mean_size": 77.1}, "HSE06-D3(BJ) against r²SCAN+rVV10": {"on_each_member's_sign": {"agree": 10, "disagree": 0, "too_close_to_tell": 1}, "on_each_pair's_order": {"agree": 49, "disagree": 2, "too_close_to_tell": 4}, "mean_difference": -3.63, "mean_absolute_difference_as_percent_of_the_mean_size": 13.9, "mean_absolute_difference_in_changes_between_members_as_percent_of_their_mean_size": 15.3}}}, {"quantity": "the barrier to sliding out of the lower hollow, in meV per cell"}, {"quantity": "the binding energy, in meV/Å²"}, {"quantity": "the spacing in the lower hollow, in Å", "methods_and_checks": ["Plane-wave PAW DFT in VASP, for free-standing layers with static nuclei, each in its method's own structure. Any values in HSE06 or the RPA are instead single points on the r²SCAN+rVV10 structures. Each layer's type of structure is assumed, and it may never have been made in that form. r²SCAN+rVV10's steps are 10% off measured ones in bilayers and 20% in thicker stacks, for BN and dichalcogenides. It puts MoS₂'s above those of WS₂, MoSe₂ and WSe₂, where the one study of all four puts it lowest. Barriers, binding energies and gaps weren't checked against measurements, and the one wall's width that was is 51% too large. "], "members": [{"member": "CdI₂-type ZnCl₂", "r²SCAN+rVV10": 3.168, "LDA": 3.031}, {"member": "GaS", "r²SCAN+rVV10": 3.202, "LDA": 3.058}, {"member": "GaSe-type AlS", "r²SCAN+rVV10": 3.243, "LDA": 3.076}, {"member": "GaSe-type Ga₂SSe (Se–Ga–Ga–S from the bottom)", "r²SCAN+rVV10": 3.277, "LDA": 3.111}, {"member": "GaSe-type Ga₂SSe (S–Ga–Ga–Se from the bottom)", "r²SCAN+rVV10": 3.2, "LDA": 3.038}, {"member": "H-WTe₂", "r²SCAN+rVV10": 3.41, "LDA": 3.195}, {"member": "HfS₂", "r²SCAN+rVV10": 3.078, "LDA": 2.846}, {"member": "MgCl₂", "r²SCAN+rVV10": 3.187, "LDA": 3.045}, {"member": "PtSSe (Se–Pt–S from the bottom)", "r²SCAN+rVV10": 3.236, "LDA": 3.054}, {"member": "PtSSe (S–Pt–Se from the bottom)", "r²SCAN+rVV10": 2.991, "LDA": 2.642}, {"member": "PtS₂", "r²SCAN+rVV10": 3.041, "LDA": 2.727}, {"member": "SnS₂", "r²SCAN+rVV10": 3.148, "LDA": 2.885}], "agreement": {"margin": 0.005, "all methods": {"on_each_member's_sign": {"agree": 12, "disagree": 0}, "on_each_pair's_order": {"agree": 60, "disagree": 4, "too_close_to_tell": 2}}, "LDA against r²SCAN+rVV10": {"on_each_member's_sign": {"agree": 12, "disagree": 0}, "on_each_pair's_order": {"agree": 63, "disagree": 1, "too_close_to_tell": 2}, "mean_difference": -0.206, "mean_absolute_difference_as_percent_of_the_mean_size": 6.5, "mean_absolute_difference_in_changes_between_members_as_percent_of_their_mean_size": 61.9}}}, {"quantity": "the gap in the hollow that is lower in r²SCAN+rVV10, in eV", "methods_and_checks": ["Plane-wave PAW DFT in VASP, for free-standing layers with static nuclei, each in its method's own structure. Any values in HSE06 or the RPA are instead single points on the r²SCAN+rVV10 structures. Each layer's type of structure is assumed, and it may never have been made in that form. r²SCAN+rVV10's steps are 10% off measured ones in bilayers and 20% in thicker stacks, for BN and dichalcogenides. It puts MoS₂'s above those of WS₂, MoSe₂ and WSe₂, where the one study of all four puts it lowest. Barriers, binding energies and gaps weren't checked against measurements, and the one wall's width that was is 51% too large. "], "members": [{"member": "CdI₂-type ZnCl₂", "r²SCAN+rVV10": 2.795, "LDA": 2.469, "HSE06": 3.276}, {"member": "GaS", "r²SCAN+rVV10": 2.367, "LDA": 1.968, "HSE06": 2.837}, {"member": "GaSe-type AlS", "r²SCAN+rVV10": 2.146, "LDA": 1.709, "HSE06": 2.588}, {"member": "GaSe-type Ga₂SSe (Se–Ga–Ga–S from the bottom)", "r²SCAN+rVV10": 2.213, "LDA": 1.804, "HSE06": 2.67}, {"member": "GaSe-type Ga₂SSe (S–Ga–Ga–Se from the bottom)", "r²SCAN+rVV10": 2.307, "LDA": 1.899, "HSE06": 2.773}, {"member": "H-WTe₂", "r²SCAN+rVV10": 1.126, "LDA": 1.055, "HSE06": 1.415}, {"member": "HfS₂", "r²SCAN+rVV10": 1.191, "LDA": 0.757, "HSE06": 1.661}, {"member": "MgCl₂", "r²SCAN+rVV10": 2.727, "LDA": 2.39, "HSE06": 3.209}, {"member": "PtSSe (Se–Pt–S from the bottom)", "r²SCAN+rVV10": 1.738, "LDA": 1.449, "HSE06": 2.264}, {"member": "PtSSe (S–Pt–Se from the bottom)", "r²SCAN+rVV10": 1.361, "LDA": 0.959, "HSE06": 1.866}, {"member": "PtS₂", "r²SCAN+rVV10": 1.658, "LDA": 1.346, "HSE06": 2.221}, {"member": "SnS₂", "r²SCAN+rVV10": 1.246, "LDA": 0.906, "HSE06": 1.771}], "agreement": {"margin": 0.02, "all methods": {"on_each_member's_sign": {"agree": 12, "disagree": 0}, "on_each_pair's_order": {"agree": 59, "disagree": 6, "too_close_to_tell": 1}}, "LDA against r²SCAN+rVV10": {"on_each_member's_sign": {"agree": 12, "disagree": 0}, "on_each_pair's_order": {"agree": 63, "disagree": 3}, "mean_difference": -0.347, "mean_absolute_difference_as_percent_of_the_mean_size": 18.2, "mean_absolute_difference_in_changes_between_members_as_percent_of_their_mean_size": 14.3}, "HSE06 against r²SCAN+rVV10": {"on_each_member's_sign": {"agree": 12, "disagree": 0}, "on_each_pair's_order": {"agree": 66, "disagree": 0}, "mean_difference": 0.473, "mean_absolute_difference_as_percent_of_the_mean_size": 24.8, "mean_absolute_difference_in_changes_between_members_as_percent_of_their_mean_size": 9.6}}}]}